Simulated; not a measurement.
{"formula": "KCe2CuSe4", "space_group": "Cmcm", "property": "magnetic ground state among collinear orders", "method": {"name": "r²SCAN+rVV10", "program": "dft", "known_error": "On compounds of Ce, Yb and the actinides in our tests, it told rightly whether a magnet has a net moment or is an antiferromagnet in 29 of 41, and gave moments to 30 of 43 that have no magnetic order. Its competing phases and elements may have used any of our builds. Put on one zero, their energies agreed within 0.13 meV per atom in nine of ten, but about one magnetic run in fifty ended in another state."}, "notes": ["The moments are spins alone, and a site's is that within a sphere whose radius is about 0.4 of its atom's shortest bond.", "r²SCAN leaves the 4f electron of trivalent Ce at the Fermi level, which can make an insulator a metal. A partly filled 4f shell has several states in r²SCAN, and a calculation can end in one that is up to 0.1 eV per atom above the lowest.", "Beside the open 4f shell of trivalent Ce, Eu or Yb, the gap in r²SCAN+rVV10 usually opens at the 4f levels, and was 4 to 8 times too narrow in our tests on five oxides.", "The moment on Ce is the spin alone, without the orbital moment, which opposes the spin and is usually larger."], "caution": "Some of these results are doubtful; see the notes after them.", "structure": {"cell": {"a": 4.23, "b": 14.393, "c": 14.537}, "sites": [["K", "4c", 0, 0.1079, 0.25], ["Ce", "8f", 0, 0.3649, 0.0625], ["Cu", "4c", 0, 0.8401, 0.25], ["Se", "4a", 0, 0, 0], ["Se", "4c", 0, 0.4331, 0.25], ["Se", "8f", 0, 0.2658, 0.6177]], "relaxed_in": "r²SCAN+rVV10", "starting_structure": "a calculated one from the Alexandria database"}, "values": {"magnetic_order": "antiferromagnetic", "kind_of_order_is_decided_in_this_method": true, "net_moment_μB_per_formula_unit": 0.0, "site_moments_μB": {"Ce": [1.01, -1.01]}, "list_of_orders": [{"order": "the ground state's order (spins opposed in none of the Ce–Ce pairs at 4.23 Å, all at 4.29 Å, all at 4.33 Å, all at 5.45 Å and all at 6.03 Å)", "energy_meV_per_magnetic_atom": -1.4}, {"order": "spins opposed in all of the Ce–Ce pairs at 4.23 Å, none at 4.29 Å, half at 4.33 Å, all at 5.45 Å and all at 6.03 Å", "energy_meV_per_magnetic_atom": -1.1}, {"order": "spins opposed in none of the Ce–Ce pairs at 4.23 Å, all at 4.29 Å, all at 4.33 Å, none at 5.45 Å and all at 6.03 Å", "energy_meV_per_magnetic_atom": -1.0}, {"order": "spins opposed in all of the Ce–Ce pairs at 4.23 Å, none at 4.29 Å, half at 4.33 Å, none at 5.45 Å and all at 6.03 Å", "energy_meV_per_magnetic_atom": -1.0}, {"order": "parallel spins", "energy_meV_per_magnetic_atom": 0}]}, "ground_state": {"method": "r²SCAN+rVV10", "program": "dft", "energy_above_hull_meV_per_atom": 0}, "notes_on_the_results": {"notes": ["By their coarse meshes of k-points, the list's energies can be several meV off.", "Spins are parallel out to 4.23 Å, and opposed in all of the Ce–Ce pairs at 4.29 Å and in all at 4.33 Å. The spins form alternating (001) layers, 1.8 to 5.5 Å apart. The pairs that Se bridges at over 140° are Ce–Se–Ce at 5.45 Å (140°) and 6.03 Å (180°), all opposed.", "This is the lowest state found from 15 collinear starts. The list's distances and energies, per Ce, are from rougher runs with fewer k-points, on the structure relaxed from parallel spins. With the full k-points, and relaxed only where that promised a gain, this state lies 1.3 meV per Ce below parallel spins. Relaxing this order promised next to no gain, so its structure is the one to which the parallel start relaxed. The list leaves out further states, from −1.0 up."]}}